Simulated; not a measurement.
{"material": "amorphous Sb₂₀Se₈₀", "family": "infrared chalcogenide glasses", "design": {"base": "Se", "second": "Sb", "second_percent": 20, "third": null, "third_percent": 0, "fourth": null, "fourth_percent": 0}, "nominal_atomic_percent": {"Sb": 20.0, "Se": 80.0}, "method": "One cell of this glass. A learned potential (a NEP) made a melt of about 100 atoms at 1400 K. The DFT code then cooled it on r²SCAN+rVV10's own forces, from 1200 to 300 K at 14 K/ps under 0.3 GPa, at Γ, with large-core PAW datasets, a cutoff of 300 eV, a smearing of 0.15 eV, steps of 10 fs and a loose convergence of the electrons. It then relaxed the atoms and the volume at 0 K, with its usual datasets. One cell's values scatter about the glass's. The load was chosen to bring six trial glasses near their measured densities when a learned potential cooled them. So fast a quench leaves more disorder than a real glass has, and the composition may really crystallise or unmix. The DFT code calculated the cells in r²SCAN+rVV10 at Γ, without spin. A cell counts as relaxed if no force is over 0.15 eV/Å. A learned potential proposes how the ions follow a strain or a field, and directions in which it slides are pinned. That can leave one cell's modulus a fifth too high. The moduli are Voigt's averages, an upper bound. Neighbours are counted within 0.4 Å of the sum of their covalent radii but not across four-membered rings, and their means are over the atoms. The mean bond length averages each kind of bond's median. The formation energy is from the elements' crystals, in the same build and at the same cutoff but on their own k-meshes, with no correction. The electrons' responses are plain r²SCAN's. ε∞ and the Born charges are by perturbation theory, on a shifted 2×2×2 mesh. The spectrum is the DFT code's, of independent electrons on a 2×2×2 mesh, with the empty bands raised by HSE06's shift. Tauc's line is fitted where α is 100,000 to 400,000 per cm. The index is at 1550 nm, from that spectrum alone. The index leaves out the defects' absorption, below the Tauc gap or under 0.25 eV in r²SCAN. From that cut up to the foot of the range of Tauc's fit, or to 0.2 eV above the cut if that is higher, ε₂ is capped by a curve of Tauc's form, (1 − cut/E)², which is scaled to meet the spectrum there, so that ε₂ falls to zero with no step. That shape is a choice. The cut, and the share of ε₂ that the cap keeps, are the whole glass's. A nearly gapless cell's index can be a fifth from the others'. In plain r²SCAN this cell's gap is 1.21 eV at Γ, but 1.12 eV on the spectrum's mesh, so a gap at Γ overstates its band gap.", "check_against_measurements": "None of these values has been checked against measurements.", "atoms_in_the_cell": {"Sb": 20, "Se": 80}, "density_g_per_cm3": 4.6, "youngs_modulus_gpa": null, "mean_coordination": 2.26, "mean_bond_length_angstrom": 2.512, "formation_energy_ev_per_atom": -0.045, "static_dielectric_constant": 13.972, "refractive_index": 2.833, "tauc_gap_ev": 1.621, "bulk_modulus_gpa": null, "shear_modulus_gpa": null, "electronic_dielectric_constant": 8.15, "hse06_gap_between_levels_at_gamma_ev": 1.69, "failures": [], "structure_relaxed_by_dft": {"cubic_cell_side_angstrom": 14.674, "positions_angstrom": {"Sb": [[14.445, 0.386, 13.796], [12.071, 9.765, 10.955], [11.548, 0.88, 6.026], [9.93, 1.007, 1.218], [9.069, 12.502, 10.539], [9.872, 9.451, 7.781], [11.907, 6.318, 8.683], [7.866, 1.687, 8.754], [9.825, 12.666, 3.781], [7.945, 2.264, 12.44], [13.702, 13.386, 3.077], [6.468, 11.428, 6.781], [5.497, 2.474, 1.303], [5.734, 6.146, 14.548], [13.549, 13.423, 9.466], [0.838, 5.934, 5.176], [1.309, 2.418, 10.294], [3.936, 14.397, 8.013], [9.232, 7.197, 12.587], [2.834, 11.69, 5.02]], "Se": [[7.86, 8.92, 14.016], [5.128, 6.592, 9.041], [1.327, 1.936, 0.416], [3.065, 11.698, 1.243], [0.545, 10.415, 5.321], [7.208, 0.272, 10.854], [6.27, 12.466, 4.262], [12.123, 12.483, 4.98], [4.806, 3.168, 10.877], [13.946, 2.111, 11.934], [9.361, 9.81, 10.429], [5.877, 9.956, 10.915], [6.329, 0.509, 14.429], [10.535, 3.285, 6.574], [13.688, 4.108, 5.157], [6.424, 14.026, 7.053], [4.355, 5.625, 3.464], [0.701, 11.461, 12.454], [12.032, 12.258, 11.498], [0.394, 10.2, 3.014], [8.444, 5.53, 7.784], [8.357, 12.441, 13.064], [0.047, 7.144, 1.182], [6.555, 11.844, 9.67], [12.715, 1.713, 0.682], [3.251, 11.852, 7.562], [8.911, 6.377, 5.615], [9.159, 11.754, 6.863], [12.129, 3.797, 8.281], [9.02, 3.42, 10.304], [3.239, 0.587, 0.331], [12.891, 6.689, 2.594], [0.7, 7.878, 12.369], [5.403, 2.783, 8.625], [4.064, 8.55, 8.4], [0.907, 0.599, 8.544], [7.21, 5.554, 12.497], [11.405, 4.584, 12.262], [13.499, 1.298, 2.88], [12.391, 9.938, 8.343], [3.761, 10.864, 11.396], [5.066, 11.564, 0.023], [8.625, 4.012, 3.229], [1.669, 1.337, 5.035], [4.39, 7.362, 12.616], [3.232, 13.832, 2.237], [0.531, 9.73, 10.826], [13.078, 5.718, 10.956], [5.743, 5.217, 5.309], [11.97, 5.28, 14.407], [7.4, 7.219, 9.05], [3.118, 8.014, 6.298], [9.343, 0.394, 4.76], [1.092, 5.409, 7.734], [3.836, 0.557, 5.53], [12.927, 4.366, 2.93], [11.069, 13.294, 1.484], [10.119, 1.097, 13.295], [10.656, 14.441, 8.259], [7.545, 14.429, 1.582], [4.176, 9.391, 4.723], [4.287, 4.016, 14.264], [10.28, 6.942, 0.232], [3.407, 1.365, 11.474], [7.796, 9.006, 3.899], [0.38, 14.058, 5.349], [12.043, 0.817, 9.937], [11.484, 9.026, 5.184], [1.634, 8.186, 2.552], [9.45, 10.664, 14.088], [1.068, 13.239, 10.925], [14.335, 7.267, 8.055], [6.965, 3.284, 4.676], [6.792, 10.724, 2.713], [10.125, 9.194, 3.273], [11.255, 6.628, 5.498], [7.764, 3.87, 0.983], [2.519, 8.314, 13.724], [2.446, 4.32, 3.876], [4.474, 12.654, 12.716]]}}, "notes_on_the_results": {"why_null": "Values of youngs_modulus_gpa, bulk_modulus_gpa and shear_modulus_gpa that aren't known to be sound are left out."}, "run_times": ["melt and quench on a learned NEP in LAMMPS, and an anneal on PET-MAD-S 1.6, of which only 4 hot melts are used here, 6 runs (100 atoms): 1,118 to 1,157 s each on 4 vCPUs (AMD EPYC).", "r²SCAN+rVV10 dynamics in the DFT code, for one of a quench's four stages, 15 runs (100 atoms): 151 to 247 s each on one H200.", "r²SCAN+rVV10 relaxation, 4 runs (100 atoms): 155 to 391 s each on 8 vCPUs (AMD EPYC, Intel Xeon).", "r²SCAN optical spectrum and HSE06 levels in the DFT code, 4 runs (100 atoms): 187 to 225 s each on 16 vCPUs (AMD EPYC, Intel Xeon).", "r²SCAN+rVV10 dynamics in the DFT code, for one of a quench's four stages (100 atoms): 180 s on one H100.", "r²SCAN+rVV10 elastic constants in the DFT code, with the ions' moves proposed by the learned potential PET-MAD-S 1.6, 4 runs (100 atoms): 262 to 551 s each on 16 vCPUs (AMD EPYC, Intel Xeon).", "r²SCAN response to a field in the DFT code, 4 runs (100 atoms): 523 to 1,257 s each on 16 vCPUs (Intel Xeon).", "r²SCAN+rVV10 force constants in the DFT code, along moves proposed by the learned potential PET-MAD-S 1.6, 4 runs (100 atoms): 119 to 632 s each on 16 vCPUs (Intel Xeon)."]}